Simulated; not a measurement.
{"title": "SbH₃(g) → SbH₂* + H*, at the two atoms of one dimer (bare Ge and bare Ge) on otherwise H-covered Ge(001)-2×1", "sort": "dissociative adsorption", "process": "epitaxy on Ge from the vapour, or its doping, pretreatment or contamination", "equation": "SbH₃(g) → SbH₂* + H*", "surface": "H-covered Ge(001)-2×1: rows of dimers, eight to a cell. Each dangling bond bears H, except at the reacting site. The site is the two atoms of one dimer (Ge and Ge), which are bare. What it costs to uncover a site isn't counted. In the equation, * marks a group on the surface.", "molecules": ["stibine"], "series": [{"series": "dissociative adsorption, as the reaction changes (crystal: Ge; face: (001)-2×1; cover of the other sites: H; at the two atoms of one dimer (bare Ge and bare Ge))", "what_changes": "the reaction", "here": "SbH₃(g) → SbH₂* + H*"}, {"series": "dissociative adsorption, as the crystal changes (reaction: SbH₃(g) → SbH₂* + H*; face: (001)-2×1; cover of the other sites: H; site: the two atoms of one dimer)", "what_changes": "the crystal", "here": "Ge, at the two atoms of one dimer (bare Ge and bare Ge)"}, {"series": "dissociative adsorption, as the cover of the other sites changes (reaction: SbH₃(g) → SbH₂* + H*; crystal: Ge; face: (001)-2×1; at the two atoms of one dimer (bare Ge and bare Ge))", "what_changes": "the cover of the other sites", "here": "H"}, {"series": "dissociative adsorption, as the face changes (reaction: SbH₃(g) → SbH₂* + H*; crystal: Ge; cover of the other sites: H)", "what_changes": "the face", "here": "(001)-2×1, at the two atoms of one dimer (bare Ge and bare Ge)"}, {"series": "dissociative adsorption, as the site's atoms change (reaction: SbH₃(g) → SbH₂* + H*; crystal: Ge; face: (001)-2×1; cover of the other sites: H; site: the two atoms of one dimer)", "what_changes": "the site's atoms", "here": "at the two atoms of one dimer (bare Ge and bare Ge)"}], "method": {"slab": "The slab has 7 atomic layers, and was built at the bulk's r²SCAN+rVV10 lattice constants. Its lowest two layers are held, as is the underside's ending of H. The top's reconstruction and cover were chosen, and weren't tested against others. For this record DFT relaxed all but the 64 held atoms of the slab's 158 (Ge₁₁₂H₄₆), in a periodic cell of 16.00 by 16.00 Å at 90° (2.56 nm²) that is 25 Å high.", "dft": "Plane-wave PAW DFT in our DFT code, with a cutoff of 510 eV (around which the plane waves fade out), the single k-point (0.25, 0.25), Gaussian smearing of 0.02 eV and a dipole correction. Each gas is one molecule in a box, at the same cutoff. Structures were converged on r²SCAN+rVV10's own forces, to 0.03 eV/Å unless a doubt says otherwise, by our optimiser, in which a learned potential only chooses the next point. Each energy is then a single point with a search for lower electronic states, magnetic ones included. The values in HSE06-D3(BJ), rev-vdW-DF2 and RPBE are such single points on r²SCAN+rVV10's structures, and not those methods' own minima or saddles. RPBE has no dispersion term, so can put a state that dispersion binds, as it does a large adsorbed molecule, far too high.", "search": "Paths were searched with the potential PET-MAD (PET-MAD-S 1.6, learned from r²SCAN without spin), with D3(BJ) added. From 2 choices of reacting atoms it relaxed 109 poses with the bonds half made, tried to climb from 17 of them to saddles, and drove the bonds from 10 other starts, and found 23 paths, repeats included. 6 of the lowest paths were then tried in DFT. The record gives one that runs downhill from the gas if there is one, and otherwise the lowest, preferring those without side reactions. Each saddle has a negative curvature in DFT, and was followed down on both sides. A lower path, or another reaction altogether, may exist. Any barrier between the gas and the path's start wasn't searched for in DFT.", "clusters": "A value “on a cluster” is the slab's in HSE06-D3(BJ), plus the named method's less HSE06-D3(BJ)'s on H15Ge9Sb, which is cut from each structure around the reacting atoms, with H on its 12 cut bonds. A gas is its own cluster. Those runs are our DFT code's, all-electron and scalar-relativistic, with the functionals in x2c-TZVPPall with added diffuse functions, and with no counterpoise correction. Whatever the cluster leaves out, such as most of a molecule's binding by dispersion, stays the hybrid's. As a test of the cut, the change from r²SCAN+rVV10 to HSE06-D3(BJ) in the barrier differs by 0.07 eV between cluster and slab, or 16% of that value.", "zero_point_terms": "They are harmonic, from the vibrations of 10 atoms at and around the reacting bonds, with all the others held. Each is for r²SCAN+rVV10's own states, and needn't suit a method whose value is between others.", "warnings": "The optimiser's points go through the program's interface for dynamics, which can warn of a trajectory's energy whenever the search jumps to an unrelated structure. A real change of electronic state at a given structure shows against its single point, and is then listed as a doubt."}, "known_errors": ["This sort of step missed our check against measurements. Against 3 measured activation energies of hydrides' and HCl's sticking on Si(001) and Ge(001), with zero-point terms added and the lowest of our mechanisms for each, r²SCAN+rVV10 was off by 0.33 eV on average (98% of their mean size), and too low in each. On the same structures the error was 0.26 eV (77%) in HSE06-D3(BJ), 0.21 eV (62%) in rev-vdW-DF2, 0.19 eV (57%) in RPBE. An apparent activation energy of sticking is only a rough measure of the saddle's energy from the gas.", "In 94 random steps of this kind, a second search with two to four times the tries found a path more than 0.1 eV lower, or one with no barrier, in 6, where barriers averaged 1.0 eV. Six slower ones hadn't ended, and neither search can find a mechanism that wasn't among its routes.", "On our structures, mostly of non-metals, VASP's single points repeated 133 of r²SCAN+rVV10's barriers to 0.008 eV on average (1% of their mean size), and 159 reaction energies to 0.012 eV (1%). A finer k-mesh moved such values by under 0.01 eV on average (under 1%), and by 0.17 eV at most.", "Energies are electronic ones, extrapolated to no smearing, with no zero-point, thermal or entropy terms and no spin–orbit coupling. They hold for this slab and coverage, and the slab's size wasn't varied for this case."], "reacting_bonds": {"site_and_mechanism": "SbH₂ goes to a surface Ge atom and H to the other", "bonds_to_form": ["Sb159–Ge12", "H160–Ge11"], "bonds_to_break": ["Sb159–H160"]}, "outcome": "One saddle was found on the path.", "values": [{"quantity": "barrier", "definition": "The energy of the saddle less that of the adsorbed complex. The path itself starts 0.28 eV above the latter, and no barrier between those two was calculated.", "eV": {"r²SCAN+rVV10": 0.44, "HSE06-D3(BJ)": 0.59, "rev-vdW-DF2": 0.45, "RPBE": 0.42, "ωB97M-V on a cluster": 0.76}, "agreement": "The slab's 3 methods with dispersion span 0.15 eV, or 34% of r²SCAN+rVV10's value.", "zero_point_term_to_add_eV": {"r²SCAN+rVV10": -0.05}}, {"quantity": "saddle's energy from the gas", "definition": "The energy of the saddle less that of the reactants apart. It's negative where the saddle lies below the gas's level.", "eV": {"r²SCAN+rVV10": -0.3, "HSE06-D3(BJ)": -0.35, "rev-vdW-DF2": -0.17, "RPBE": 0.22, "ωB97M-V on a cluster": -0.11}, "agreement": "The slab's 3 methods with dispersion agree on the sign, and span 0.18 eV, or 60% of r²SCAN+rVV10's value. RPBE, without dispersion, has the opposite sign to r²SCAN+rVV10.", "zero_point_term_to_add_eV": {"r²SCAN+rVV10": 0.0}}, {"quantity": "reverse barrier", "definition": "The energy of the saddle less that of the path's end.", "eV": {"r²SCAN+rVV10": 1.82, "HSE06-D3(BJ)": 1.91, "rev-vdW-DF2": 1.56, "RPBE": 1.57, "ωB97M-V on a cluster": 2.12}, "agreement": "The slab's 3 methods with dispersion span 0.35 eV, or 19% of r²SCAN+rVV10's value.", "zero_point_term_to_add_eV": {"r²SCAN+rVV10": -0.06}}, {"quantity": "adsorption energy", "definition": "The energy of the adsorbed complex less that of the reactants apart. It's negative where the gas binds, before it reacts. Only places near the reacting sites were searched.", "eV": {"r²SCAN+rVV10": -0.74, "HSE06-D3(BJ)": -0.95, "rev-vdW-DF2": -0.62, "RPBE": -0.2, "ωB97M-V on a cluster": -0.86}, "agreement": "The slab's 3 methods with dispersion agree on the sign, and span 0.33 eV, or 45% of r²SCAN+rVV10's value. RPBE, without dispersion, has the same sign as r²SCAN+rVV10.", "zero_point_term_to_add_eV": {"r²SCAN+rVV10": 0.05}}, {"quantity": "reaction energy", "definition": "The energy of the path's end less that of the reactants apart. It's negative where the step releases energy. The product is the minimum in which this path ends, and may not be the lowest.", "eV": {"r²SCAN+rVV10": -2.12, "HSE06-D3(BJ)": -2.26, "rev-vdW-DF2": -1.73, "RPBE": -1.34, "ωB97M-V on a cluster": -2.23}, "agreement": "The slab's 3 methods with dispersion agree on the sign, and span 0.53 eV, or 25% of r²SCAN+rVV10's value. RPBE, without dispersion, has the same sign as r²SCAN+rVV10.", "zero_point_term_to_add_eV": {"r²SCAN+rVV10": 0.06}}], "rate_constants": {"about": "log₁₀ of rates in s⁻¹ over one saddle at one site, by harmonic transition-state theory. Each takes its method's energies, and r²SCAN+rVV10's quantum vibrations of the atoms that the zero-point terms cover, with those under 50 cm⁻¹ raised to that. The spread is that of the methods with dispersion. It isn't the whole error, since tunnelling, other paths, anharmonic motion and the other atoms' entropy are left out. None is given where a barrier is too low for the theory, or from a molecule that the method binds by under 3kT. They haven't been checked against measurements, and aren't rates of growth or etching.", "tables": [{"of": "From the gas over the saddle. It's for a free site and an ideal gas at 1 Torr, and holds while adsorbed molecules mostly desorb again. None is given where they would mostly fill the site.", "rates": [{"celsius": 300, "log10_per_second": {"r²SCAN+rVV10": 4.1, "HSE06-D3(BJ)": 4.6, "rev-vdW-DF2": 2.9, "RPBE": -0.5, "ωB97M-V on a cluster": 2.4}, "spread_in_decades": 2.2}, {"celsius": 400, "log10_per_second": {"r²SCAN+rVV10": 3.8, "HSE06-D3(BJ)": 4.2, "rev-vdW-DF2": 2.8, "RPBE": -0.1, "ωB97M-V on a cluster": 2.4}, "spread_in_decades": 1.8}, {"celsius": 500, "log10_per_second": {"r²SCAN+rVV10": 3.6, "HSE06-D3(BJ)": 3.9, "rev-vdW-DF2": 2.7, "RPBE": 0.2, "ωB97M-V on a cluster": 2.3}, "spread_in_decades": 1.6}]}, {"of": "From the adsorbed complex over the saddle. The molecule can desorb instead, so this doesn't rank gases by how readily they react.", "rates": [{"celsius": 300, "log10_per_second": {"r²SCAN+rVV10": 8.4, "HSE06-D3(BJ)": 7.1, "rev-vdW-DF2": 8.4, "RPBE": 8.6, "ωB97M-V on a cluster": 5.7}, "spread_in_decades": 2.7}, {"celsius": 400, "log10_per_second": {"r²SCAN+rVV10": 9.0, "HSE06-D3(BJ)": 7.8, "rev-vdW-DF2": 8.9, "RPBE": null, "ωB97M-V on a cluster": 6.6}, "spread_in_decades": 2.4}, {"celsius": 500, "log10_per_second": {"r²SCAN+rVV10": 9.3, "HSE06-D3(BJ)": 8.4, "rev-vdW-DF2": 9.3, "RPBE": null, "ωB97M-V on a cluster": 7.3}, "spread_in_decades": 2.0}]}, {"of": "Backwards from the path's end over the saddle.", "rates": [{"celsius": 300, "log10_per_second": {"r²SCAN+rVV10": -2.9, "HSE06-D3(BJ)": -3.6, "rev-vdW-DF2": -0.6, "RPBE": -0.6, "ωB97M-V on a cluster": -5.5}, "spread_in_decades": 4.9}, {"celsius": 400, "log10_per_second": {"r²SCAN+rVV10": -0.5, "HSE06-D3(BJ)": -1.2, "rev-vdW-DF2": 1.4, "RPBE": 1.4, "ωB97M-V on a cluster": -2.8}, "spread_in_decades": 4.2}, {"celsius": 500, "log10_per_second": {"r²SCAN+rVV10": 1.2, "HSE06-D3(BJ)": 0.7, "rev-vdW-DF2": 2.9, "RPBE": 2.9, "ωB97M-V on a cluster": -0.7}, "spread_in_decades": 3.6}]}]}, "states": {"about": "All of these are r²SCAN+rVV10's, unless a key names another method. An atom's number is its place in the cell, and a bonded neighbour is any atom within about 1.3 times the sum of the covalent radii, which at a saddle can be a mere contact. Energies count from the surface before the step, with any arriving gas far away. An imaginary wavenumber is from DFT's curvature along a direction that the optimiser's model gave, so its size is a lower limit. Stiff vibrations are the harmonic ones above 1300 cm⁻¹, of the atoms around the reacting bonds alone. Bader's charges are left out where their basins were doubtful, and on a slab with covalent bonds between like atoms, where their signs can mislead. Löwdin's are on another scale, and are too positive by the electrons that their orbitals miss, as their mean shows. A slab's gap and edges are those of the whole thin slab at its k-points, surface states and underside included, so they aren't the material's own. Those points omit Γ, so they can overstate even the slab's gap, and serve only to compare states. Where a molecule has no bound empty level, its LUMO is a state of its box. The dipole is the whole cell's, and is positive where its positive end is on top.", "in_order": [{"state": "the surface before the step", "is": "a minimum", "bonded_neighbours_Å": {"Ge11": "Ge23 2.43, Ge27 2.44, Ge12 2.50", "Ge12": "Ge11 2.50, Ge28 2.52, Ge24 2.52"}, "loewdin_charges_e": {"Ge11": 0.21, "Ge12": -0.1, "mean of all atoms": 0.03}, "gap_eV": {"r²SCAN+rVV10": 1.12, "HSE06-D3(BJ)": 1.5}, "band_edges_from_the_vacuum_eV": {"r²SCAN+rVV10": {"highest_filled": -5.08, "lowest_empty": -3.97}, "HSE06-D3(BJ)": {"highest_filled": -5.24, "lowest_empty": -3.74}}, "dipole_e_Å": 0.15}, {"state": "the arriving gas", "is": "a molecule of SbH₃", "lengths_Å": {"Sb159–H160": 1.71}, "stiff_vibrations_per_cm": [1952, 1958, 1958], "bonded_neighbours_Å": {"Sb159": "H162 1.71, H161 1.71, H160 1.71", "H160": "Sb159 1.71"}, "loewdin_charges_e": {"Sb159": 0.31, "H160": -0.06, "mean of all atoms": 0.04}, "homo_lumo_gap_eV": {"r²SCAN+rVV10": 6.06, "HSE06-D3(BJ)": 6.45}}, {"state": "the adsorbed complex", "is": "a minimum off the path, the lowest that was found with the gas whole, which may lie at another site", "energy_eV": -0.74, "lengths_Å": {"Sb159–H160": 1.69, "Sb159–Ge11": 2.72, "Sb159–Ge27": 3.91}, "stiff_vibrations_per_cm": [1982, 2002, 2008], "bonded_neighbours_Å": {"Ge11": "Ge23 2.47, Ge27 2.47, Ge12 2.58, Sb159 2.72", "Ge27": "Ge43 2.45, Ge15 2.45, Ge11 2.47, Ge42 2.48", "Sb159": "H160 1.69, H161 1.69, H162 1.70, Ge11 2.72", "H160": "Sb159 1.69"}, "loewdin_charges_e": {"Ge11": 0.02, "Ge27": -0.03, "Sb159": 0.68, "H160": -0.02, "mean of all atoms": 0.03}, "gap_eV": {"r²SCAN+rVV10": 1.7, "HSE06-D3(BJ)": 2.08}, "dipole_e_Å": 0.58, "other_bonds_since_the_reactants": "Ge11–Sb159 formed"}, {"state": "the path's start", "is": "a minimum", "energy_eV": -0.46, "lengths_Å": {"Sb159–Ge12": 3.77, "H160–Ge11": 1.89, "Sb159–H160": 1.79}}, {"state": "the saddle", "is": "a saddle", "energy_eV": -0.3, "lengths_Å": {"Sb159–Ge12": 3.15, "H160–Ge11": 1.67, "Sb159–H160": 2.02}, "angles_deg": {"H160–Sb159–Ge12": 71, "Sb159–H160–Ge11": 124}, "imaginary_wavenumber_per_cm": 143, "stiff_vibrations_per_cm": [1485, 1797, 1943], "bonded_neighbours_Å": {"Ge11": "H160 1.67, Ge27 2.45, Ge23 2.45, Ge12 2.53, Sb159 3.26", "Ge12": "Ge24 2.49, Ge28 2.49, Ge11 2.53, Sb159 3.15", "Sb159": "H161 1.71, H162 1.75, H160 2.02, Ge12 3.15, Ge11 3.26", "H160": "Ge11 1.67, Sb159 2.02"}, "loewdin_charges_e": {"Ge11": 0.13, "Ge12": -0.17, "Sb159": 0.49, "H160": -0.06, "mean of all atoms": 0.03}, "gap_eV": {"r²SCAN+rVV10": 1.09, "HSE06-D3(BJ)": 1.4}, "dipole_e_Å": 0.39}, {"state": "the path's end", "is": "a minimum", "energy_eV": -2.12, "lengths_Å": {"Sb159–Ge12": 2.64, "H160–Ge11": 1.54, "Sb159–H160": 4.05}, "stiff_vibrations_per_cm": [1919, 1928, 2040], "bonded_neighbours_Å": {"Ge11": "H160 1.54, Ge23 2.45, Ge27 2.45, Ge12 2.50", "Ge12": "Ge24 2.45, Ge28 2.45, Ge11 2.50, Sb159 2.64", "Sb159": "H162 1.71, H161 1.72, Ge12 2.64", "H160": "Ge11 1.54"}, "loewdin_charges_e": {"Ge11": 0.09, "Ge12": -0.01, "Sb159": 0.26, "H160": -0.02, "mean of all atoms": 0.03}, "gap_eV": {"r²SCAN+rVV10": 1.78, "HSE06-D3(BJ)": 2.17}, "dipole_e_Å": 0.22}]}, "structures": {"about": "Positions in Å of the reacting groups and the atoms that hold them, with the vacuum along +z. The slab is periodic in its plane, so two bonded atoms may be printed a cell apart. The minima and saddles are r²SCAN+rVV10's.", "the path's start": "Ge11 9.02 8.00 15.04; Ge12 11.47 7.99 15.75; Ge23 8.11 5.95 14.04; Ge24 11.89 6.11 14.13; Ge27 8.10 10.05 14.05; Ge28 11.88 9.89 14.13; Sb159 8.74 8.07 18.34; H160 8.09 7.88 16.68; H161 9.19 9.68 17.98; H162 7.16 8.61 18.79", "the saddle": "Ge11 8.91 8.00 15.13; Ge12 11.39 8.00 15.61; Ge23 8.10 5.95 14.05; Ge24 11.90 6.07 14.11; Ge27 8.10 10.04 14.05; Ge28 11.90 9.93 14.11; Sb159 9.74 8.11 18.28; H160 8.45 7.98 16.73; H161 10.19 9.75 18.09; H162 8.15 8.64 18.78", "the path's end": "Ge11 8.76 8.00 15.33; Ge12 11.26 8.00 15.35; Ge23 8.12 6.00 14.07; Ge24 11.88 6.00 14.07; Ge27 8.12 10.00 14.08; Ge28 11.88 10.00 14.07; Sb159 12.13 7.91 17.84; H160 8.23 8.00 16.78; H161 13.68 8.45 17.35; H162 11.62 9.52 18.11"}, "run_times": ["relaxations with the learned potential PET-MAD and D3(BJ) (158 atoms): 27 s on 8 vCPUs (Intel Xeon).", "search for the step's paths with the learned potential PET-MAD and D3(BJ) (162 atoms): 3,870 s on 16 vCPUs (AMD EPYC).", "r²SCAN+rVV10 relaxation in our DFT code, with the learned potential PET-MAD choosing the steps, 4 runs (158 to 162 atoms): 154 to 805 s each on 16 vCPUs (Intel Xeon).", "r²SCAN+rVV10 single point in our DFT code, with a search for lower electronic states, 7 runs (158 to 162 atoms): 302 to 1,007 s each on 16 vCPUs (AMD EPYC, Intel Xeon).", "r²SCAN+rVV10 relaxation of a molecule in our DFT code, with the learned potential PET-MAD choosing the steps (4 atoms): 17 s on 8 vCPUs (AMD EPYC).", "r²SCAN+rVV10 single point of a molecule in our DFT code, with a search for lower electronic states (4 atoms): 16 s on 8 vCPUs (AMD EPYC).", "r²SCAN+rVV10 search for saddles and their ends in our DFT code, with the learned potential PET-MAD choosing the steps (162 atoms): 3,310 s on 16 vCPUs (AMD EPYC).", "rev-vdW-DF2 single point of a molecule in our DFT code, with a search for lower electronic states (4 atoms): 13 s on 8 vCPUs (AMD EPYC).", "RPBE single point of a molecule in our DFT code, with a search for lower electronic states (4 atoms): 8 s on 8 vCPUs (AMD EPYC).", "HSE06-D3(BJ) single point of a molecule in our DFT code, with a search for lower electronic states (4 atoms): 15 s on 8 vCPUs (AMD EPYC).", "rev-vdW-DF2 single point in our DFT code, with a search for lower electronic states (158 atoms): 261 s on 16 vCPUs (AMD EPYC).", "RPBE single point in our DFT code, with a search for lower electronic states (158 atoms): 189 s on 16 vCPUs (AMD EPYC).", "HSE06-D3(BJ) single point in our DFT code, with a search for lower electronic states (158 atoms): 35 s on one H200.", "rev-vdW-DF2 single points on 3 structures in our DFT code, with a search for lower electronic states (162 atoms): 1,510 s on 16 vCPUs (Intel Xeon).", "RPBE single points on 3 structures in our DFT code, with a search for lower electronic states (162 atoms): 520 s on 16 vCPUs (AMD EPYC).", "HSE06-D3(BJ) single points on 3 structures in our DFT code, with a search for lower electronic states (162 atoms): 122 s on one H100.", "r²SCAN+rVV10 force constants by finite differences in our DFT code, 4 runs (158 to 162 atoms): 1,258 to 4,519 s each on 16 vCPUs (AMD EPYC, Intel Xeon).", "r²SCAN+rVV10 force constants by finite differences in our DFT code (4 atoms): 52 s on 8 vCPUs (AMD EPYC).", "single points of a molecule or a capped cluster in HSE06-D3(BJ), ωB97M-V, r²SCAN+rVV10, in a triple-zeta basis, in our DFT code, 2 runs (4 to 21 atoms): 6 to 43 s each on 8 vCPUs (AMD EPYC).", "single points of a molecule or a capped cluster in HSE06-D3(BJ), ωB97M-V, r²SCAN+rVV10, in a triple-zeta basis, in our DFT code, 3 runs (25 atoms): 32 to 42 s each on 16 vCPUs (AMD EPYC)."]}